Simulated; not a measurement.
{"formula": "K3VO3S", "space_group": "P2_1/m", "property": "point defect", "of": {"defect": "O on S's site"}, "method": {"name": "HSE06 supercell at one k-point, with the atoms held where r²SCAN left them after a search in PBEsol, and corrected for its size", "program": "VASP 6.6.1, with our DFT code for the band gap and the permittivities, and pydefect 0.10.1 for the correction"}, "notes": ["Charges from +2 to −2 were calculated, in a supercell of 64 atoms whose images lie 11.3 Å apart. There, at one mean-value k-point, away from Γ, VASP relaxed 17 defect structures with PBEsol, and then, with r²SCAN, the best at each charge that the defect held. A relaxation stops, often at its first step in the second functional, once it is predicted to gain under 4 meV more in the first or 8 meV in the second, and that gain is counted. One that runs out of steps may have up to 50 meV left. The size correction (after Kumagai and Oba) uses a static permittivity of 5.9 to 7.6 by axis.", "An electron that might trap itself beside it wasn't sought.", "The remaining notes are on the crystal's structure and ground state.", "In a chromate or an alkali metal's vanadate, the gap in r²SCAN can be too wide, as four were by 15 to 23% in our tests."], "caution": "Some of these results are doubtful; see the notes after them.", "structure": {"cell": {"a": 6.595, "b": 5.872, "c": 8.77, "beta": 103.12}, "sites": [["K", "2e", 0.1865, 0.25, 0.0313], ["K", "2e", 0.2551, 0.25, 0.4996], ["K", "2e", 0.7194, 0.25, 0.223], ["V", "2e", 0.8019, 0.25, 0.709], ["O", "2e", 0.6891, 0.25, 0.5157], ["O", "4f", 0.0485, 0.5161, 0.2425], ["S", "2e", 0.5556, 0.25, 0.8475]], "relaxed_in": "r²SCAN", "starting_structure": "a calculated one from the Materials Project"}, "values": {"stable_charges": null, "transition_levels": null}, "ground_state": {"method": "r²SCAN", "program": "our DFT code", "energy_above_hull_meV_per_atom": 0, "magnetic_order": "none"}, "notes_on_the_results": {"notes": ["VASP then ran HSE06 on two of the defect's structures and on the perfect cell, with the atoms held. Those are the states that were stable in r²SCAN or might become so, and the hybrid hasn't tested any other charge. The valence-band top is the perfect cell's highest level, moved by r²SCAN's step from its k-point to the true top, and the gap of 4.3 eV is HSE06's by our DFT code.", "Its levels in HSE06 aren't settled, since the study in r²SCAN, with self-interaction taken out, traps a hole on it, and the hybrid binds it less than that study does, and by under 0.6 eV if at all, on a structure from that study.", "Counting from the valence-band top, the study from r²SCAN's energies, in the same gap, has (+1/0) at 0.51 eV. That study's energy at a charge of +1 isn't plain r²SCAN's, whose self-interaction tends to spread a carrier. The trapped hole's energy is taken from its orbital, as calculated in the same structure without that carrier. Not all of that study's levels are settled.", "These further numbers aren't settled. By HSE06's own states, at +1 and 0, (+1/0) lies 0.41 eV inside the valence band, and the charge is 0 throughout the gap."], "on_the_method": {"known_error": "This sort of defect wasn't checked systematically, but donors' levels deeper than 0.1 eV were 0.3 eV from measured ones on average, and anion vacancies' 0.5 eV."}}, "run_times": {"this_property": ["Our DFT code, r²SCAN single point (16 atoms, 36 k-points): 10 s on 4 vCPUs (Intel Xeon).", "Our DFT code, HSE06 single point with band energies (16 atoms, 18 k-points, bands at 3 k-points): 74 s on 16 vCPUs (AMD EPYC).", "Our DFT code, r²SCAN single point with band energies (16 atoms, 75 k-points, bands at 4 k-points): 15 s on 4 vCPUs (Intel Xeon).", "Our DFT code, r²SCAN DFPT Γ-point phonons, permittivity and Born charges with their ground state (16 atoms, 36 k-points, further k-points of its own for the field's response): 24 s on 16 vCPUs (AMD EPYC).", "pydefect, finite-size charge corrections, 28 runs: 2 to 4 s each on 4 vCPUs, summing to 62 s.", "Its runs, timed or not, include those on the perfect crystal, and the semilocal search for the defect's structures."]}}